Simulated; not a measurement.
{"formula": "Li3Nb2VO6", "space_group": "C2/m", "property": "electric field gradients and quadrupole couplings", "method": {"name": "r²SCAN+U (U = 1 eV on V)", "program": "dft", "known_error": "In our tests on 74 crystals, none a known magnet or with a U, 83 quadrupole couplings lay typically 10% from the measured ones, but small ones can be far off, and in four salts with nearly degenerate d orbitals Fe's Mössbauer splittings were mostly 1.6 to 3 times too large."}, "notes": ["The gradients are for atoms at rest. Vzz is the tensor's principal value of largest size. A coupling is the size of eQVzz/h, for the isotope's tabulated quadrupole moment Q (Stone, IAEA, INDC(NDS)-0833, 2021). A site's number counts its element's sites in the structure's order.", "The gradients are those of the magnetic state, whose order, uneven filling of the orbitals or slight distortion can give a site a gradient or an asymmetry that the structure's symmetry forbids. Where it makes a site's atoms differ, the largest is given. An NQR line leaves out the hyperfine field of that order, which would split it.", "The remaining notes are on the crystal's structure and ground state.", "In our tests on oxides, the gap in r²SCAN with a U missed measured ones by 0.5 eV on average, and was about as often too wide as too narrow.", "r²SCAN+U can choose the wrong magnetic order, or give one to a crystal that really has none."], "caution": "Some of these results are doubtful; see the notes after them.", "structure": {"cell": {"a": 13.538, "b": 2.884, "c": 6.078, "beta": 105.98}, "sites": [["Li", "2a", 0, 0, 0], ["Li", "4i", 0.3424, 0, 0.6604], ["Nb", "4i", 0.3225, 0, 0.1446], ["V", "2c", 0, 0, 0.5], ["O", "4i", 0.1553, 0, 0.1001], ["O", "4i", 0.159, 0, 0.5901], ["O", "4i", 0.4884, 0, 0.2637]], "relaxed_in": "r²SCAN+U (U = 1 eV on V)", "starting_structure": "a calculated one from the Alexandria database"}, "values": {"sites": {"Li1": {"Vzz_1e21_V_per_m2": -0.124, "asymmetry": 0.28, "isotope": "7Li", "quadrupole_coupling_size_MHz": 0.12, "highest_NQR_line_MHz": 0.061}, "Li2": {"Vzz_1e21_V_per_m2": 0.137, "asymmetry": 0.41, "isotope": "7Li", "quadrupole_coupling_size_MHz": 0.132, "highest_NQR_line_MHz": 0.068}, "Nb": {"Vzz_1e21_V_per_m2": -3.87, "asymmetry": 0.37, "Vzz_axis": "at 43° to its shortest bond (to O)", "isotope": "93Nb", "quadrupole_coupling_size_MHz": 29.9, "highest_NQR_line_MHz": 4.93}, "V": {"Vzz_1e21_V_per_m2": -5.99, "asymmetry": 0.97, "isotope": "51V", "quadrupole_coupling_size_MHz": 7.53, "highest_NQR_line_MHz": 1.45}, "O1": {"Vzz_1e21_V_per_m2": -1.11, "asymmetry": 0.74, "isotope": "17O", "quadrupole_coupling_size_MHz": 0.688, "highest_NQR_line_MHz": 0.19}, "O2": {"Vzz_1e21_V_per_m2": -0.6, "asymmetry": 0.8, "isotope": "17O", "quadrupole_coupling_size_MHz": 0.373, "highest_NQR_line_MHz": 0.102}, "O3": {"Vzz_1e21_V_per_m2": -0.58, "asymmetry": 0.51, "isotope": "17O", "quadrupole_coupling_size_MHz": 0.358, "highest_NQR_line_MHz": 0.103}}}, "ground_state": {"method": "r²SCAN+U", "program": "dft", "energy_above_hull_meV_per_atom": 94, "magnetic_order": "antiferromagnetic", "kind_of_order_is_decided_in_this_method": false}, "notes_on_the_results": {"notes": ["By Löwdin's projections, Nb's d orbitals hold 3.69 electrons, and dxy + dx²−y² − (dxz + dyz)/2 − dz² is +0.03, with z along the axis of Vzz. These counts move charge from anions to cations, so they compare only between sites with like neighbours, and to about 0.03 electron. A positive imbalance makes Vzz more positive, but uneven p orbitals, which aren't counted, often outweigh it.", "Where the asymmetry is near 1, Vzz's sign and axis say little.", "The remaining notes are on the crystal's structure and ground state.", "The magnetic order is undecided, since the lowest states are too close to rank with confidence.", "The electrons with a U may settle in several states, and this is the lowest that a search found in this cell."]}, "run_times": {"this_property": ["r²SCAN+U single point with electric field gradients (24 atoms, 225 k-points, spin-polarised): 26 s on 16 vCPUs (Intel Xeon).", "r²SCAN+U single point (24 atoms, 225 k-points, spin-polarised): 40 s on 16 vCPUs (Intel Xeon).", "Together these used 18 vCPU-minutes."]}}